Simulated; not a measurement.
{"formula": "Mn2RhTe6", "space_group": "P-31m", "property": "magnetocrystalline anisotropy and orbital moments", "method": {"name": "r²SCAN with spin–orbit coupling, in the projected form, by second variation, summed by tetrahedra", "program": "dft", "known_error": "On 20 ferromagnetic metals in our tests, given their measured structures and orders, it had the measured easy direction for 16 and the anisotropy constant within a factor of two for 10, but another order can reverse its sign. r²SCAN has no unique form for spins that can tilt. On 60 random magnets with small cells, in the DFT code but with smearing, older PAW data and coarser k-meshes, the spin–orbit part in its multicollinear form, which we trust less, differed from the projected form's by a median of 21%, and had the other sign for 6. In the projected form, second variation came within 10% of self-consistent runs for 56 of the 58 of those that had both."}, "notes": ["These values belong to the calculated collinear order, which may well not be the real one, and another order would have others.", "The anisotropy is for 0 K, and includes the dipolar energy. We haven't tested the orbital moments against measurements.", "The remaining notes are on the crystal's structure and ground state.", "r²SCAN+rVV10 can give a metal moments that are too large, or that the real one lacks, and can choose the wrong order."], "values": {"anisotropy_constant_MJ_per_m3": 1.37, "anisotropy_energy_meV_per_magnetic_atom": 0.99, "easy_axis": "c", "direction_is_clear_of_the_k_point_error": true, "orbital_moments_μB": {"spins along c": {"Mn": 0.062, "Rh": 0.014, "Te": 0.03}, "spins along [1 −1 0]": {"Mn": 0.053, "Rh": 0.025, "Te": 0.026}}}, "structure": {"cell": {"a": 6.844, "c": 5.699}, "sites": [["Mn", "2c", "1/3", "2/3", 0], ["Rh", "1a", 0, 0, 0], ["Te", "6k", 0.3286, 0, 0.2497]], "relaxed_in": "r²SCAN+rVV10", "starting_structure": "a calculated one from the Alexandria database"}, "ground_state": {"method": "r²SCAN+rVV10", "program": "dft", "energy_above_hull_meV_per_atom": 26, "magnetic_order": "antiferromagnetic"}, "notes_on_the_results": {"notes": ["In the calculated order, spins are parallel out to 3.95 Å, and opposed in all of the Mn–Mn pairs at 5.70 Å and in none at 6.84 Å. The real crystal's pattern can be another.", "Spin–orbit coupling is added to the collinear state by second variation. In r²SCAN the spin moments within atomic spheres are Mn ±3.60, Te ±0.12 μB.", "The easy axis is c. Spins at right angles to it, along [1 −1 0], cost 0.99 meV per magnetic atom more, so K = 1.37 MJ/m³, to within about 0.19 from the k-points and how they are summed.", "In meV per magnetic atom, the energy along [1 −1 0] less that along c is made of +0.94 from spin–orbit coupling in second variation with smearing, +0.10 from removing the smearing and −0.05 from the dipolar fields between the atoms (without a sample's shape). Half the change in each element's spin–orbit energy is Mn +0.10, Rh +0.03, Te +0.49. That splits what two elements cause together equally between them, and would add up to the first part if second order were exact. Here the shares add up to +0.62, which is far from it, so they are at best a rough guide to which element causes the anisotropy.", "Orbital moments are means over a site's atoms, projected on orthogonalised (Löwdin) atomic orbitals, in second variation, and positive where parallel to the atom's spin.", "The dipolar part is summed over the spin density of the run without spin–orbit coupling. It leaves out each atom's field on itself, taking an atom to be all the points that lie nearest to it.", "In its projected form, r²SCAN sees the spin density only along the direction that is being tested, so a tilt of the spins away from that direction has no exchange field.", "The finest k-mesh has 3,888 points. The directions' energies are summed on it by tetrahedra, which have no smearing but converge more slowly with the k-mesh. The density, the spin and orbital moments and the elements' shares have a Gaussian smearing of 0.1 eV. The PAW data and the cutoff, of 528 eV, are the defaults of the DFT code."]}, "run_times": {"this_property": ["r²SCAN single point (18 atoms, 144 k-points, spin-polarised): 26 s on 8 vCPUs (Intel Xeon).", "NumPy and SciPy, dipolar sum over the spin density: 9 s on 8 vCPUs (Intel Xeon).", "r²SCAN single point with force-theorem magnetic anisotropy, continued from the converged state, 2 runs (18 atoms, 144 k-points, spin-polarised): 5.0 min (1,152-point k-mesh for the non-self-consistent bands) and 17 min (3,888-point k-mesh for the non-self-consistent bands) on 8 vCPUs (Intel Xeon).", "Together these used 3.0 vCPU-hours."]}}